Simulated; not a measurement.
{"formula": "MoO3", "space_group": "Pna2_1", "property": "point defect", "of": {"defect": "interstitial O"}, "method": {"name": "r²SCAN supercell at one k-point, searched from several starting structures in PBEsol, relaxed in VASP, given its energies by single points in our DFT code, corrected for its size, and set against HSE06's band edges", "program": "VASP 6.6.1 for the supercells' structures, with our DFT code for their energies, our DFT code for the band edges and the permittivity, and pydefect 0.10.1 for the correction", "known_error": "This sort of defect wasn't checked systematically, but donors' levels deeper than 0.1 eV were 0.4 eV from measured ones on average, and anion vacancies' 0.6 eV; formation energies were 0.5 eV off for Schottky and Frenkel pairs, nearly all in halides, and a like calculation of neutral oxygen vacancies was 0.8 eV off. All those tests but the oxygen vacancies' had VASP's energies for the supercells, and not our DFT code's. The cells weren't relaxed again in our DFT code, which would usually change the energies only slightly. A capture's relaxation and emission peak are more sensitive to that."}, "notes": ["Charges from +4 to −2 were calculated, in a supercell of 64 atoms whose images lie 10.6 Å apart. There, at one mean-value k-point, away from Γ, VASP relaxed 29 defect structures with PBEsol, and then, with r²SCAN, the best at each charge that the defect held. A relaxation stops, often at its first step in the second functional, once it is predicted to gain under 4 meV more in the first or 8 meV in the second, and that gain is counted. One that runs out of steps may have up to 50 meV left. The size correction (after Kumagai and Oba) uses a static permittivity of 10 to 125 by axis.", "Each charge's spin was chosen at a k-point that splits degenerate levels, and in PBEsol unless another came close there, so a higher one may be the true one. Only its likeliest places were calculated, so a lower one may have been missed. Only the nearest neighbours are listed, so longer bonds may be left out. In such a compound of Mo, HSE06's gap may be too wide as well as too narrow, and the levels' depths err with it. The edges' error also passes into the formation energies of charged states, and of those with a shallow or localised carrier.", "The remaining notes are on the crystal's structure and ground state.", "The gap in r²SCAN is typically 20 to 30% too narrow, by our tests."], "caution": "Some of these results are doubtful; see the notes after them.", "structure": {"cell": {"a": 5.587, "b": 5.423, "c": 7.163}, "sites": [["Mo", "4a", 0.0834, 0.006, 0], ["O", "4a", 0.0083, 0.9309, 0.2479], ["O", "4a", 0.1987, 0.2867, 0.4594], ["O", "4a", 0.2488, 0.271, 0.0362]], "relaxed_in": "r²SCAN", "starting_structure": "a calculated one from the Materials Project"}, "values": {"host_band_gap_eV": 3.08, "stable_charges": [4, 3, 1, 0, -2], "further_charges_may_be_stable": true, "transition_levels": [{"charges": "+4/+3", "above_valence_band_eV": null, "below_conduction_band_eV": null}, {"charges": "+3/+1", "above_valence_band_eV": null, "below_conduction_band_eV": null}, {"charges": "+1/0", "above_valence_band_eV": 1.86, "below_conduction_band_eV": 1.22}, {"charges": "0/-2", "above_valence_band_eV": 2.27, "below_conduction_band_eV": 0.81}], "formation_energy_with_fermi_level_at_valence_band_top_eV": {"+4": null, "+3": null, "+2": -0.39, "+1": 1.03, "0": 2.89, "-1": 5.91, "-2": 7.44}, "formation_energy_with_fermi_level_in_mid_gap_eV": 2.57, "growth_for_these_energies": {"favours_the_defect": "most", "chemical_potentials_from_elements_at_0_K_eV": {"O": -1.1}, "in_equilibrium_with": ["O₂ gas at 1000 K and 1 bar"]}, "opposite_growth": {"chemical_potentials_from_elements_at_0_K_eV": {"O": -1.23}, "in_equilibrium_with": ["solid Mo₉O₂₆ from the Materials Project"], "adds_to_formation_energy_eV": 0.13}, "unpaired_electrons": {"+4": 2, "+3": 1, "+1": 1, "0": 0, "-2": 0}}, "ground_state": {"method": "r²SCAN", "program": "our DFT code", "energy_above_hull_meV_per_atom": 0, "magnetic_order": "none"}, "notes_on_the_results": {"notes": ["Aligned by the mean electrostatic potential, HSE06's valence-band top lies 0.65 eV below r²SCAN's, and its conduction-band bottom 0.24 eV above r²SCAN's, whose gap is 2.19 eV with the supercell's settings. Unless it is said below, a deep level stays put while those edges move, so its depth changes by that edge's shift.", "The formation energies and levels are from single points in our DFT code with r²SCAN, at the same k-point, on the structures that VASP relaxed: the perfect cell's and the defect's at charges of +4, +3, +2, +1, 0, −1 and −2. The elements' energies are our DFT code's too, as the chemical potentials are. The structures, the spins, the orbitals that decide which states count and the relaxation that follows a capture are VASP's. So are r²SCAN's own gap and band edges above.", "A charge between +3 and +1 may be stable too. The level (0/−2) takes more than one electron at once (negative U), and there the charge −1 lies 0.75 eV higher. It isn't clear whether one of its orbitals shifts with a band edge from r²SCAN to HSE06, which leaves its level (+4/+3) unsettled.", "At a charge of −2, it has 1 Mo at 1.67 Å, and one Mo atom has moved 0.9 Å towards it. At a charge of 0, it has 1 O at 1.43 Å. At a charge of +1, with one unpaired electron and 88% of the atoms' spin on two O, it has 1 O at 1.32 Å. At a charge of +3, with one unpaired electron and 69% of the atoms' spin on two O, it has 2 O at 1.36 Å. At a charge of +4, with two unpaired electrons, it has 2 O at 1.35 Å.", "From its element at 0 K, whatever else that would form, it costs 1.10 eV less.", "These numbers aren't settled, and are only for information. With the Fermi level at the valence-band top, the formation energy came out at −2.57 eV at a charge of +4.", "O₂ is taken as no richer than at 1000 K and 1 bar, and all else is at 0 K. With the Fermi level near enough to the valence-band top its energy may be below zero, and if so it would form until it had pushed the Fermi level back.", "At one or more charges, the potentials at the distant atoms, on which the correction for the supercell's size is aligned, disagree among themselves. So that correction is unusually uncertain there, and the values that it's likeliest to spoil aren't given.", "The remaining notes are on the crystal's structure and ground state.", "The crystal's relaxation began in space group Pc with 16 atoms in the primitive cell, and ended within 0.03 Å of the higher symmetry of space group Pna2_1."]}, "run_times": {"this_property": ["Our DFT code, r²SCAN single point (16 atoms, 48 k-points): 7 s on 4 vCPUs (AMD EPYC).", "Our DFT code, HSE06 single point with band energies (16 atoms, 54 k-points, bands at 3 k-points): 83 s on 16 vCPUs (AMD EPYC).", "Our DFT code, r²SCAN single point with band energies (16 atoms, 96 k-points, bands at 4 k-points): 16 s on 4 vCPUs (AMD EPYC).", "Our DFT code, r²SCAN DFPT Γ-point phonons, permittivity and Born charges with their ground state (16 atoms, 72 k-points, further k-points of its own for the field's response): 53 s on 16 vCPUs (AMD EPYC).", "Our DFT code, r²SCAN DFPT Γ-point phonons with their ground state (16 atoms, 280 k-points): 2.0 min on 16 vCPUs (AMD EPYC).", "pydefect, finite-size charge corrections, 33 runs: 2 to 5 s each on 4 vCPUs, summing to 85 s.", "Our DFT code, r²SCAN single point, 8 runs (1 k-point): from 14 s (64 atoms) to 76 s (65 atoms, charged cell) on 4 vCPUs (Intel Xeon), summing to 5.7 min.", "Its runs, timed or not, include those on the perfect crystal, and any on an element, but not those behind its hull of competing phases."]}}